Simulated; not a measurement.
{"formula": "NaAgMn2Br6", "space_group": "R3", "property": "band gap", "method": {"name": "HSE06, without phonons or spin–orbit coupling", "program": "dft", "known_error": "We have no test on such magnets, and in our tests on 44 magnetic insulators of 3d metals HSE06 missed the measured gap by 0.7 eV on average."}, "notes": ["The least direct gap is taken within one spin.", "HSE06's band edges were sought on its k-mesh, at points where the ground state's bands lie at or near their edges, and where its own levels pointed to a narrower gap. So a place that symmetry doesn't fix is usually taken from those bands, and is only rough.", "Excitations within a partly filled d shell can absorb light far below this gap.", "Coordinates of k are in the reciprocal axes of the conventional cell.", "The remaining notes are on the crystal's structure and ground state.", "r²SCAN+U+rVV10 can choose the wrong magnetic order, or give one to a crystal that really has none."], "structure": {"cell": {"a": 7.002, "c": 18.548}, "sites": [["Na", "3a", 0, 0, 0], ["Ag", "3a", 0, 0, 0.4924], ["Mn", "3a", 0, 0, 0.1985], ["Mn", "3a", 0, 0, 0.696], ["Br", "9b", 0.0386, 0.339, 0.775], ["Br", "9b", 0.043, 0.7013, 0.2737]], "relaxed_in": "r²SCAN+U+rVV10 (U = 1.7 eV on Mn)", "starting_structure": "a calculated one from the Alexandria database"}, "values": {"band_gap_eV": 3.98, "gap_type": "indirect", "valence_top_at": "near k = (0, 0, 0.54)", "conduction_bottom_at": "Γ", "least_direct_gap_eV": 4.08, "least_direct_gap_at": "Γ", "sizes_of_the_largest_moments_within_atomic_spheres_μB": {"Mn": 4.55}}, "ground_state": {"method": "r²SCAN+U+rVV10", "program": "dft", "energy_above_hull_meV_per_atom": 44, "band_gap_eV": 3.22, "magnetic_order": "ferrimagnetic"}, "notes_on_the_results": {"notes": ["At their nearest, the two edges' k-points lie 0.18 Å⁻¹ apart.", "Both edges belong to the spin of the negative moments.", "The remaining notes are on the crystal's structure and ground state.", "Its opposed Mn moments are equal, as in an antiferromagnet, and it counts as ferrimagnetic only because no symmetry relates their sites."]}, "run_times": {"this_property": ["HSE06 single point with band energies (10 atoms, 25 k-points, bands at 4 k-points, spin-polarised): 42 s on 16 vCPUs (Intel Xeon)."]}}